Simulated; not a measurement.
{"formula": "FrNpF6", "space_group": "R-3", "property": "band gap", "method": {"name": "HSE06, without phonons or spin–orbit coupling", "program": "dft", "known_error": "We have no test on such magnets, and in our tests on four magnetic dioxides of actinides HSE06 missed the measured gap by 0.3 eV on average."}, "notes": ["The least direct gap is taken within one spin.", "HSE06 with spin–orbit coupling isn't set up here for magnets.", "Spin–orbit coupling, which is left out, splits a partly filled f shell, and may change this gap markedly.", "Coordinates of k are in the reciprocal axes of the conventional cell.", "The remaining notes are on the crystal's structure and ground state.", "Nearly all the compounds of Fr from which the hull is built are copies of like elements' compounds, so a missing competing phase is likelier than usual.", "A partly filled 5f shell has several states in r²SCAN, and a calculation can end in one that is up to 0.1 eV per atom above the lowest, with another gap and another ranking of the magnetic orders.", "The ground state's moments on neptunium are the spins alone, without the orbital moments that spin–orbit coupling brings. The real moments on neptunium, and their order, may be quite different, or they may vanish.", "r²SCAN puts the filled 5f levels of neptunium too high and the empty ones too low, so the real gap may be much wider than r²SCAN's, as it was by 1.5 to 2 eV in our tests of three dioxides.", "r²SCAN can choose the wrong magnetic order, or give one to a crystal that really has none."], "caution": "The crystal's structure or ground state is in some doubt; see the notes after the results.", "structure": {"cell": {"a": 8.112, "c": 8.452}, "sites": [["Fr", "3a", 0, 0, 0], ["Np", "3b", 0, 0, 0.5], ["F", "18f", 0.045, 0.2205, 0.6498]], "relaxed_in": "r²SCAN", "starting_structure": "a guess, made by putting other elements into another crystal's structure, with its cell estimated from like compounds, by learned potentials and a fit to DFT's volumes"}, "values": {"band_gap_eV": 3.56, "gap_type": "indirect, but nearly direct", "valence_top_at": "zone-boundary point k = (0.5, 0.5, 0)", "conduction_bottom_at": "zone-boundary point k = (0.5, 0, 0.5)", "least_direct_gap_eV": 3.58, "least_direct_gap_at": "zone-boundary point k = (0.5, 0, 0.5)", "band_gap_with_spin_orbit_eV": null}, "ground_state": {"method": "r²SCAN", "program": "dft", "energy_above_hull_meV_per_atom": 0, "band_gap_eV": 1.35, "magnetic_order": "ferromagnetic", "kind_of_order_is_decided_in_this_method": false}, "notes_on_the_results": {"notes": ["Both edges belong to the majority spin.", "HSE06 was started in more than one way, since it can stay in whichever state of an open shell it begins with.", "The run that is given began from a filling of the orbitals that a search in PBEsol+U had found, from larger moments than r²SCAN's, with a U on the d or f orbitals in its semilocal first stage alone.", "It ends 43 meV per atom below the state that HSE06 reaches from r²SCAN's moments alone, on the same structure.", "The remaining notes are on the crystal's structure and ground state.", "The magnetic order is undecided, since the states that were compared may fill their orbitals differently."]}, "run_times": {"this_property": ["HSE06 single point with band energies, 3 runs (8 atoms, 54 k-points, spin-polarised): from 5.1 min (bands at 2 k-points) to 8.9 min (bands at 4 k-points) on 16 vCPUs (Intel Xeon), summing to 20 min.", "PBEsol+U single point, 7 runs (8 atoms, 3×3×3 k-mesh, spin-polarised): 3 to 55 s each on 4 vCPUs, summing to 2.2 min.", "PBEsol+U single point, 7 runs (8 atoms, 3×3×3 k-mesh, spin-polarised): 5 s to 3.7 min each on 16 vCPUs (Intel Xeon), summing to 16 min.", "PBEsol+U search for the lowest filling of the orbitals, 2 runs (8 atoms, 3×3×3 k-mesh, spin-polarised, light settings): 57 to 96 s each on 4 vCPUs.", "HSE06 single point with band energies, with its SCF unconverged, 4 runs (8 atoms, 54 k-points, bands at 2 k-points, spin-polarised): 46 s to 2.6 min each on 16 vCPUs (Intel Xeon), summing to 5.2 min.", "Together these used 11 vCPU-hours."]}}